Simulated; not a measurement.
{"formula": "CaGeF6", "space_group": "R-3", "property": "refractive index and optical absorption", "method": {"name": "r²SCAN by independent particles, moved to HSE06's gap, without excitons, local fields, phonons or spin–orbit coupling", "program": "dft", "known_error": "In our tests on 54 crystals with direct gaps over 1.2 eV, it missed the refractive index measured below the gap by 3% on average, while Abbe numbers were about a quarter too high, and absorption near the edge was often only half the measured."}, "notes": ["The onsets rest on HSE06's gap, which is too narrow in such halides, and leave out excitons, which lower a real edge and so take back part of that error. In our tests on five, that gap lay from 1.5 eV under the measured edge of absorption to 0.3 above it.", "The remaining notes are on the crystal's structure and ground state.", "The gap of a halide in r²SCAN is typically 25 to 35% too narrow, by our tests."], "values": {"refractive_index_at_long_wavelengths": 1.39, "electronic_permittivity": 1.94, "refractive_index_at_589_nm": 1.4, "birefringence_at_long_wavelengths": 0.001, "birefringence_at_589_nm": 0.001, "abbe_number": 110, "onset_of_direct_absorption_at_1_per_μm_eV": 9.39, "onset_above_band_gap_eV": 0.4, "onset_of_direct_absorption_at_10_per_μm_eV": 9.72, "direct_absorption_at_589_nm_per_μm": 0, "efficiency_of_an_ideal_solar_cell_0.5_μm_thick_by_direct_absorption_percent": 0.0}, "structure": {"cell": {"a": 5.294, "c": 14.167}, "sites": [["Ca", "3a", 0, 0, 0], ["Ge", "3b", 0, 0, 0.5], ["F", "18f", 0.0712, 0.3766, 0.0931]], "relaxed_in": "r²SCAN", "starting_structure": "a calculated one from the Open Quantum Materials Database"}, "ground_state": {"method": "r²SCAN", "program": "dft", "energy_above_hull_meV_per_atom": 0, "magnetic_order": "none"}, "notes_on_the_results": {"notes": ["Every transition is moved up by 1.50 eV, which makes the least direct gap 9.03 eV, as in HSE06. The band gap in HSE06 is 8.99 eV, and without phonons nothing is absorbed between the two.", "The transition across r²SCAN's least direct gap, at Γ, is forbidden or nearly so: its Kane energy 2|p|²/m is under 0.01 eV. The first transition at that point whose mean Kane energy is 1 eV or more lies 0.38 eV higher.", "Direct absorption that is under 1 per μm, but can still matter in a thick piece, begins at the least direct gap of 9.03 eV.", "The polarisations' onsets lie close together: their spread, from where one reaches 1 per μm to where all do, is 0.04 eV.", "Up to 16 eV, the mean ε₂, smoothed by 0.1 eV, has peaks of 1.4 at 10.8 eV, 0.65 at 12.0 eV, 3.5 at 13.6 eV and 1.6 at 14.8 eV."]}, "run_times": {"this_property": ["HSE06 single point (8 atoms, 4×4×4 k-mesh): 5 s on 16 vCPUs (AMD EPYC).", "r²SCAN single point with independent-particle optics (8 atoms, 162 k-points, 81-point k-mesh for the optics, 69 bands, k·p interpolation between the k-points): 25 s on 4 vCPUs (AMD EPYC).", "r²SCAN single point with independent-particle optics (8 atoms, 162 k-points, 1 k-point for the optics, 26 empty bands): 7 s on 4 vCPUs (AMD EPYC).", "Together these used 3.5 vCPU-minutes."]}}